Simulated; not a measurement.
{"material": "amorphous SiO₂/largely crystalline HfO₂ with an oxide layer of 75% Ra and 25% Y", "family": "dipole layers between amorphous silica and largely crystalline hafnia", "design": {"dopant": "Ra", "codopant": "Y", "share": 25}, "added_cations_1e14_per_cm2": {"Ra": 5.44, "Y": 1.81}, "method": "Learned potentials made this structure. NEP89 quenched the two films, and PET-MAD relaxed them, and then, with every mass set to 25 u, melted the middle of the stack at 5000 K, held it at 3200 K for 4.5 ps, cooled it to 1400 K in 9 ps and then to 100 K, and relaxed it. r²SCAN at 500 eV (PAW, Γ point, dipole correction) then relaxed it for up to 12 steps, towards 0.12 eV/Å. Atoms tagged 0 stayed where the potentials put them, and those tagged 2 moved as one body. The undoped stacks' and crystalline oxides' values were calculated beforehand in the DFT code, with the same PAW files. A threshold shift is the vacuum step of a blank, which is the same stack with a layer of HfO₂, less this stack's.", "check_against_measurements": "This method missed its check: for six elements, differences between mean shifts were 0.32 V off, where 0.25 was allowed and predicting no change gives 0.44. That supports a large change's direction, and not its size. The other quantities are unchecked. No measured shift was compared for Ra. Measured with Y alone, in other stacks: −0.14 V for 0.1 nm of its oxide, and −0.22 V for 0.7 nm (Zheng et al., IEEE Transactions on Electron Devices, 2022).", "limits": "There is no silicon channel, gate metal or fixed charge, and the layer was put at the interface by hand. The potentials have no explicit long-range electrostatics. PET-MAD's energies favour large dipoles more than r²SCAN's do, so it probably exaggerates differences between layers. The slab's free faces can set its gap. The melt's height is fixed by an assumed volume for each oxide, which the added thickness mostly repeats.", "note": "This is one small glass. Its step scatters from glass to glass by 0.6 to 1.2 V, depending on the layer, so only the mean of many is a prediction. A state's shares are as the DFT code divides it among the atoms, and another division would give other shares.", "zero_of_the_shifts": "The blank only adds HfO₂ to HfO₂, which should shift nothing, yet its vacuum step lies 0.26 ± 0.05 V from that of the stack with no layer, for an unknown cause. So the zero of these shifts is unsure by about that much, and those from the blank were mostly more negative than the measured ones.", "threshold_shift_of_all_cells_V": {"mean": -0.952, "standard_error": 0.089, "cells": 128, "mean_from_the_stack_with_no_layer": -0.687}, "r2SCAN": {"vacuum_step_hafnia_less_silica_eV": 0.271, "slab_gap_eV": 3.248, "highest_filled_state_shares": {"O": 0.95, "Si": 0.01, "Hf": 0.02, "Ra": 0.02, "Y": 0.0}, "lowest_empty_state_shares": {"O": 0.61, "Si": 0.33, "Hf": 0.0, "Ra": 0.06, "Y": 0.0}, "threshold_shift_V": -1.039, "largest_force_left_eV_per_angstrom": 0.101, "dopants": {"Ra": {"effective_coordination_number": 5.27, "oxygen_bond_angstrom": 2.739, "share_of_its_oxygens_on_Si": 0.48, "share_of_its_oxygens_on_Hf": 0.56}, "Y": {"effective_coordination_number": 5.75, "oxygen_bond_angstrom": 2.31, "share_of_its_oxygens_on_Si": 0.55, "share_of_its_oxygens_on_Hf": 0.45}}, "Si_O_Si_bridges": 43, "oxygens_on_one_Si": 10, "O_O_bonds": 0}, "structure_from_the_learned_potentials": {"cell_angstrom": [10.5, 10.5, 30.0], "elements": "O Si Si O O Si Si O O Si O O O O O O Si Si O O O O O Si O O O O O Si O O Si Si Si O O O O O Si O Si O O Si O Si O O O O O O Si Si Si O Si O Si O O O O O Si Si Si O O O O O Hf O O O O O Hf O Hf O Hf O O O O Hf O O O O O Hf O Hf Hf O Hf O O Hf Hf O O O O Hf O O Hf O O Hf Hf O Hf Hf O Hf Hf O O O Hf O O O O Hf O Hf O O Hf Hf O O O O O O Ra O O Ra Ra O Y O O O O O Ra Y Ra Ra O", "tags": "10001001011011011111001100001111101001110010110010011001110010110010011122221221212122121122222112222121121211221221121211111121211221122211111111111111111111111", "positions_angstrom": [[2.467, 1.578, 10.617], [0.858, 0.258, 6.633], [0.683, 7.931, 6.285], [0.767, 7.976, 7.915], [10.076, 1.555, 14.579], [5.648, 7.048, 6.54], [1.409, 3.101, 6.698], [3.568, 6.466, 15.352], [6.904, 7.275, 5.488], [3.397, 0.256, 10.066], [1.365, 7.973, 15.022], [8.52, 2.298, 8.161], [1.784, 0.96, 15.997], [6.966, 1.695, 10.282], [2.857, 6.079, 8.005], [6.797, 7.181, 14.213], [2.315, 6.818, 14.449], [0.297, 1.716, 16.031], [8.357, 7.83, 11.184], [2.396, 9.43, 9.992], [10.346, 3.455, 6.44], [1.143, 9.414, 5.751], [2.548, 2.998, 14.218], [9.102, 9.253, 11.366], [4.306, 6.373, 5.884], [8.108, 4.556, 6.939], [7.948, 8.412, 7.572], [8.141, 2.042, 5.688], [9.958, 9.325, 12.691], [7.921, 2.801, 9.574], [9.808, 5.682, 11.494], [1.086, 4.859, 9.854], [3.542, 6.335, 11.976], [8.178, 8.204, 5.951], [6.463, 0.182, 10.637], [1.36, 10.481, 8.156], [1.685, 6.778, 5.757], [3.802, 1.201, 8.734], [6.438, 9.486, 9.554], [2.697, 7.341, 12.922], [8.206, 0.493, 6.241], [6.148, 6.028, 7.688], [0.017, 4.32, 10.956], [6.993, 0.261, 7.336], [1.352, 5.456, 14.163], [6.247, 6.092, 13.134], [1.627, 2.932, 8.285], [8.802, 3.104, 6.764], [10.129, 9.38, 10.015], [5.395, 8.51, 7.269], [6.852, 3.969, 9.19], [9.243, 3.336, 10.468], [3.121, 6.474, 10.43], [9.749, 0.4, 6.755], [2.838, 5.842, 6.411], [2.864, 2.476, 9.248], [8.387, 6.262, 10.929], [7.357, 5.584, 11.981], [6.639, 9.308, 8.004], [1.596, 1.596, 6.065], [1.983, 4.165, 13.322], [2.412, 4.269, 6.125], [7.768, 10.26, 11.552], [4.814, 0.175, 10.984], [9.667, 7.594, 5.762], [8.064, 9.692, 5.246], [2.621, 5.318, 9.43], [0.899, 9.18, 9.006], [7.376, 5.182, 8.256], [8.288, 6.013, 9.329], [0.776, 3.642, 12.24], [3.518, 3.932, 9.548], [4.592, 6.498, 22.942], [4.262, 8.247, 24.753], [3.113, 9.997, 24.327], [7.07, 4.748, 24.707], [8.352, 4.679, 20.298], [9.515, 8.25, 24.75], [7.113, 10.001, 22.748], [6.777, 1.832, 15.788], [0.449, 1.248, 23.221], [0.652, 4.813, 21.094], [5.706, 4.747, 23.229], [9.33, 7.937, 17.194], [3.116, 2.997, 24.325], [1.818, 4.753, 24.703], [2.86, 3.631, 18.749], [7.119, 6.492, 22.746], [4.459, 1.462, 17.458], [7.368, 9.995, 20.639], [4.589, 2.998, 22.934], [4.588, 10.0, 22.943], [9.84, 6.501, 22.938], [1.817, 1.248, 24.693], [9.514, 4.753, 24.754], [1.923, 10.154, 20.661], [1.014, 8.294, 21.067], [8.369, 6.498, 24.33], [5.704, 1.25, 23.232], [9.512, 1.243, 24.749], [8.367, 2.999, 24.336], [6.071, 10.001, 19.045], [1.864, 3.002, 22.741], [1.827, 3.138, 20.513], [4.472, 4.781, 19.419], [7.119, 2.998, 22.749], [3.085, 1.426, 20.511], [9.84, 3.002, 22.945], [0.354, 2.903, 19.179], [9.79, 1.255, 19.233], [9.834, 9.998, 22.932], [7.073, 8.247, 24.699], [6.471, 3.04, 17.267], [1.864, 9.995, 22.74], [1.868, 6.497, 22.741], [7.267, 2.976, 20.577], [7.309, 6.303, 20.682], [4.258, 1.252, 24.753], [5.038, 8.099, 19.139], [3.116, 6.497, 24.328], [5.881, 4.731, 21.118], [4.677, 1.024, 19.384], [1.844, 6.376, 20.618], [3.53, 6.745, 19.398], [3.166, 4.74, 20.937], [0.63, 1.199, 21.066], [0.455, 4.752, 23.226], [0.74, 6.766, 18.964], [1.82, 8.25, 24.698], [8.641, 10.001, 19.047], [8.557, 7.878, 20.38], [8.367, 9.997, 24.329], [7.07, 1.252, 24.708], [9.968, 8.344, 18.996], [6.008, 8.233, 21.023], [4.26, 4.743, 24.748], [0.453, 8.251, 23.222], [5.702, 8.249, 23.229], [7.442, 4.567, 16.444], [5.956, 1.119, 21.068], [6.111, 6.28, 19.035], [8.0, 2.496, 18.609], [8.458, 1.294, 20.842], [3.564, 9.591, 19.525], [2.554, 9.181, 16.933], [3.149, 4.813, 12.386], [0.724, 3.256, 16.369], [7.453, 9.94, 16.646], [9.769, 4.845, 17.852], [5.091, 6.683, 12.149], [5.642, 6.085, 16.039], [9.838, 1.057, 17.161], [5.847, 4.836, 14.031], [5.274, 8.101, 17.174], [4.81, 4.356, 17.174], [0.736, 10.028, 19.008], [1.479, 0.556, 13.165], [2.97, 2.948, 16.591], [9.5, 7.302, 14.401], [7.96, 3.037, 13.942], [5.604, 2.976, 19.309]]}, "structure_after_r2SCAN": {"cell_angstrom": [10.5, 10.5, 30.0], "elements": "O Si Si O O Si Si O O Si O O O O O O Si Si O O O O O Si O O O O O Si O O Si Si Si O O O O O Si O Si O O Si O Si O O O O O O Si Si Si O Si O Si O O O O O Si Si Si O O O O O Hf O O O O O Hf O Hf O Hf O O O O Hf O O O O O Hf O Hf Hf O Hf O O Hf Hf O O O O Hf O O Hf O O Hf Hf O Hf Hf O Hf Hf O O O Hf O O O O Hf O Hf O O Hf Hf O O O O O O Ra O O Ra Ra O Y O O O O O Ra Y Ra Ra O", "tags": "10001001011011011111001100001111101001110010110010011001110010110010011122221221212122121122222112222121121211221221121211111121211221122211111111111111111111111", "positions_angstrom": [[2.437, 1.568, 10.627], [0.858, 0.258, 6.633], [0.683, 7.931, 6.285], [0.767, 7.976, 7.915], [9.67, 1.513, 14.482], [5.648, 7.048, 6.54], [1.409, 3.101, 6.698], [3.353, 6.598, 15.241], [6.904, 7.275, 5.488], [3.372, 0.262, 10.078], [1.207, 8.168, 14.796], [8.52, 2.298, 8.161], [1.342, 0.897, 15.902], [6.933, 1.695, 10.24], [2.857, 6.079, 8.005], [6.641, 7.216, 14.245], [2.145, 6.98, 14.295], [-0.152, 1.634, 15.95], [8.256, 7.864, 11.079], [2.386, 9.431, 9.982], [10.346, 3.455, 6.44], [1.143, 9.414, 5.751], [2.374, 3.114, 14.261], [9.058, 9.24, 11.322], [4.306, 6.373, 5.884], [8.108, 4.556, 6.939], [7.948, 8.412, 7.572], [8.141, 2.042, 5.688], [9.898, 9.27, 12.637], [7.915, 2.803, 9.578], [9.784, 5.741, 11.44], [1.047, 4.883, 9.81], [3.5, 6.399, 11.944], [8.178, 8.204, 5.951], [6.433, 0.187, 10.624], [1.36, 10.481, 8.156], [1.685, 6.778, 5.757], [3.788, 1.21, 8.748], [6.388, 9.5, 9.533], [2.639, 7.46, 12.793], [8.206, 0.493, 6.241], [6.148, 6.028, 7.688], [-0.018, 4.365, 10.941], [6.993, 0.261, 7.336], [1.201, 5.604, 14.023], [6.145, 6.157, 13.133], [1.627, 2.932, 8.285], [8.802, 3.104, 6.764], [10.096, 9.389, 9.964], [5.395, 8.51, 7.269], [6.852, 3.969, 9.19], [9.223, 3.356, 10.453], [3.1, 6.499, 10.385], [9.749, 0.4, 6.755], [2.838, 5.842, 6.411], [2.847, 2.475, 9.278], [8.337, 6.286, 10.94], [7.342, 5.64, 12.047], [6.639, 9.308, 8.004], [1.596, 1.596, 6.065], [1.883, 4.268, 13.312], [2.412, 4.269, 6.125], [7.736, 10.27, 11.516], [4.792, 0.185, 10.982], [9.667, 7.594, 5.762], [8.064, 9.692, 5.246], [2.596, 5.322, 9.435], [0.899, 9.18, 9.006], [7.376, 5.182, 8.256], [8.264, 6.007, 9.329], [0.737, 3.687, 12.203], [3.494, 3.936, 9.558], [4.158, 6.262, 22.903], [3.828, 8.011, 24.714], [2.679, 9.762, 24.288], [6.636, 4.512, 24.668], [7.915, 4.434, 20.327], [9.081, 8.014, 24.711], [6.679, 9.765, 22.708], [6.263, 1.649, 15.759], [0.015, 1.012, 23.182], [0.222, 4.587, 21.047], [5.272, 4.511, 23.19], [9.007, 7.747, 17.138], [2.682, 2.761, 24.286], [1.384, 4.517, 24.664], [2.438, 3.436, 18.735], [6.685, 6.256, 22.706], [3.895, 1.183, 17.459], [6.951, 9.788, 20.588], [4.155, 2.762, 22.895], [4.154, 9.764, 22.904], [9.406, 6.265, 22.898], [1.383, 1.012, 24.654], [9.08, 4.517, 24.715], [1.48, 9.936, 20.612], [0.56, 8.073, 21.028], [7.935, 6.262, 24.291], [5.27, 1.014, 23.193], [9.078, 1.008, 24.71], [7.934, 2.763, 24.296], [5.658, 9.806, 19.02], [1.43, 2.766, 22.702], [1.389, 2.912, 20.473], [4.041, 4.577, 19.4], [6.685, 2.762, 22.71], [2.638, 1.204, 20.483], [9.406, 2.766, 22.906], [-0.041, 2.653, 19.117], [9.346, 1.049, 19.131], [9.4, 9.762, 22.893], [6.639, 8.011, 24.66], [6.049, 2.865, 17.226], [1.43, 9.759, 22.701], [1.434, 6.261, 22.702], [6.824, 2.746, 20.535], [6.89, 6.073, 20.654], [3.824, 1.016, 24.714], [4.64, 7.88, 19.123], [2.682, 6.261, 24.289], [5.438, 4.497, 21.086], [4.23, 0.797, 19.364], [1.416, 6.154, 20.57], [3.13, 6.536, 19.401], [2.736, 4.51, 20.916], [0.18, 0.959, 21.032], [0.021, 4.516, 23.187], [0.36, 6.548, 18.92], [1.387, 8.014, 24.658], [8.247, 9.765, 19.023], [8.15, 7.596, 20.288], [7.933, 9.761, 24.29], [6.636, 1.016, 24.669], [9.594, 8.136, 18.945], [5.605, 8.006, 20.996], [3.826, 4.508, 24.709], [0.019, 8.015, 23.183], [5.268, 8.013, 23.19], [7.015, 4.362, 16.398], [5.519, 0.904, 21.045], [5.697, 6.048, 19.01], [7.566, 2.298, 18.565], [8.022, 1.082, 20.781], [3.159, 9.365, 19.544], [2.275, 9.172, 16.909], [3.077, 4.89, 12.378], [0.276, 3.166, 16.321], [7.019, 9.714, 16.578], [9.304, 4.642, 17.908], [5.057, 6.745, 12.067], [5.298, 5.938, 16.027], [9.397, 0.92, 17.061], [5.63, 4.889, 13.944], [4.94, 7.902, 17.184], [4.386, 4.195, 17.128], [0.354, 9.826, 18.926], [1.26, 0.558, 13.237], [2.51, 2.798, 16.591], [9.325, 7.246, 14.473], [7.471, 2.895, 13.93], [5.164, 2.75, 19.255]]}, "run_times": ["melt and quench of 2 cells with the learned potential PET-MAD, 64 runs (161 atoms): 4,298 to 8,013 s each on 4 vCPUs (AMD EPYC).", "r²SCAN relaxation, 128 runs (161 atoms): 317 to 2,439 s each on 16 vCPUs (AMD EPYC, Intel Xeon).", "HSE06 single point, 4 runs (161 atoms): 705 to 939 s each on 16 vCPUs (AMD EPYC, Intel Xeon)."]}